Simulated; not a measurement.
{"formula": "NiS2", "space_group": "Pa-3", "property": "relaxed structure and ground state", "method": {"name": "vdW-DF2", "program": "VASP 6.6.1", "in_general": "The crystal is relaxed with density functional theory in VASP, a plane-wave PAW code, using vdW-DF2, a nonlocal van der Waals functional, with spin. DFT starts from a learned potential's guess (PET-MAD or PET-OMat) where that lies near the starting structure, and from the starting structure too where the guess goes far. A few collinear magnetic orders are tried wherever a moment survives, and the relaxation keeps the starting symmetry unless such an order lowers it. All this is at 0 K, for perfectly ordered crystals, without zero-point energy, spin–orbit coupling or a Hubbard U. VASP gives the energies, forces and stresses, and our own optimiser moves the atoms and the cell, with the stress corrected for the finite cutoff.", "caveats": ["This functional's exchange is a GGA's, which makes a magnetic insulator's gap far too narrow, or closes it. In our test rev-vdW-DF2 gave NiCl₂ 1.0 eV, where HSE06 gave 4.2.", "The ground state's runs didn't search the filling of the open d or f shell, so a state of lower energy, perhaps with a gap, may have been missed."]}, "notes": ["This functional's exchange is a GGA's, which makes a magnetic insulator's gap far too narrow, or closes it. In our test rev-vdW-DF2 gave NiCl₂ 1.0 eV, where HSE06 gave 4.2."], "structure": {"cell": {"a": 5.905}, "sites": [["Ni", "4a", 0, 0, 0], ["S", "8c", 0.396, 0.396, 0.396]], "relaxed_in": "vdW-DF2", "starting_structure": "a measured one from the Crystallography Open Database", "before_relaxation": {"space_group": "Pa-3", "cell": {"a": 5.686}, "sites": [["Ni", "4a", 0, 0, 0], ["S", "8c", 0.3948, 0.3948, 0.3948]]}}, "values": {"volume_Å3_per_atom": 17.16, "density_g_per_cm3": 3.96, "formation_energy_eV_per_atom": -0.283, "band_gap_eV": 0.0, "magnetic_order": "antiferromagnetic", "net_spin_moment_μB_per_formula_unit": 0.0, "largest_atomic_spin_moment_μB": 1.04}, "measured": ["Measured at 295 K: a = 5.686 Å (Zeitschrift für Kristallographie 186, 213, 1989; COD 9008392). The relaxed volume is 12.0% larger. In the measured cell, the relaxed fractional coordinates put every atom within 0.02 Å of its measured place."], "notes_on_the_results": {"notes": ["Relaxed NiS₂: space group Pa-3, 12 atoms in the primitive cell, 17.16 Å³ per atom, 3.96 g/cm³", "Neighbours: Ni has 6 S at 2.49 Å [NiS₆ octahedron, angles 87 to 93°]. S has 1 S at 2.13 Å and 3 Ni at 2.49 Å.", "Formation energy: −0.283 eV per atom, from ferromagnetic fcc Ni (space group Fm-3m) and orthorhombic S₈ (space group Fddd).", "Magnetism: antiferromagnetic, with no net moment. Spins are opposed in 2/3 of the Ni–Ni pairs at 4.18 Å and in 1/3 at 5.90 Å. The moments within atomic spheres, whose radii are about 0.4 of each atom's shortest bond and so grow with it, are Ni ±1.04, S ±0.04 μB.", "This is the lowest state found from 16 collinear starts. On the structure relaxed from parallel spins, rougher runs with fewer k-points give the states these energies in meV per Ni, by the share of Ni–Ni pairs that are opposed: 2/3 at 4.16 Å and none at 5.88 Å, −70; this order (2/3 at 4.16 Å and 1/3 at 5.88 Å), −70; half at 4.16 Å and all at 5.88 Å, −65; half at 4.16 Å and 2/3 at 5.88 Å, −60; parallel (0.8 μB on Ni), 0. With each relaxed and with the full k-points, this state lies 71 meV per Ni below parallel spins. The order that is lowest in the list ends 2.4 meV per Ni above this one. The list leaves out further states, from −53 up.", "This order strains the crystal by up to 0.8% and shifts atoms by up to 0.02 Å, which is averaged out in the structure above. Before that averaging, Ni has 6 S at 2.46 to 2.52 Å.", "Band gap (vdW-DF2): none, as the valence and conduction bands overlap, by at least 0.13 eV. The density of states at the Fermi level, averaged over about 0.1 eV, is 0.25 per eV per atom."]}, "run_times": {"this_calculation": ["VASP, vdW-DF2 single point, 17 runs (12 atoms): from 45 s (128 k-points, light settings) to 4.6 min (256 k-points, spin-polarised) on 16 vCPUs, summing to 29 min.", "VASP, vdW-DF2 single point, 9 runs (24 atoms, spin-polarised): from 3.8 min (64 k-points, light settings) to 11 min (128 k-points) on 32 vCPUs, summing to 53 min.", "The learned potential PET-OMat, finite-difference Hessian to precondition DFT's relaxation, 4 runs: from 9 s to 13 s (both of those: 12 atoms) on 4 vCPUs (Intel Xeon), summing to 44 s.", "VASP, vdW-DF2 relaxation, 3 runs (12 atoms, spin-polarised): from 10 min (5×5×5 k-mesh, 6 steps) to 80 min (108 k-points, 15 steps) on 16 vCPUs, summing to 1.7 h.", "VASP, vdW-DF2 relaxation (24 atoms, 48 k-points, spin-polarised, 8 steps): 37 min on 32 vCPUs (AMD EPYC).", "VASP, vdW-DF2 single point with band energies (24 atoms, 128 k-points, bands at 116 k-points, spin-polarised): 29 min on 32 vCPUs (AMD EPYC).", "Together these used 99 vCPU-hours."]}}